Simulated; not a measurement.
{"formula": "MnTa2O6", "space_group": "P-31m", "property": "magnetic ground state among collinear orders", "method": {"name": "r²SCAN+U (U = 1.7 eV on Mn)", "program": "dft", "known_error": "On oxides and halides with a U in our tests, it told rightly whether a magnet has a net moment or is an antiferromagnet in 158 of 184, missed measured ordered moments by 0.3 μB on average, and gave an order to 10 of 11 that really have none. Its competing phases and elements may have used any of our builds. Put on one zero, their energies agreed within 0.13 meV per atom in nine of ten, but about one magnetic run in fifty ended in another state."}, "notes": ["The moments are spins alone, and a site's is that within a sphere whose radius is about 0.4 of its atom's shortest bond.", "The values with spin–orbit coupling rest on a further run, with no atom moved and the spins started along c. All the others leave it out.", "In our tests on oxides of divalent Mn or Ni, the gap in r²SCAN with a U was mostly too narrow, by up to 1.8 eV."], "caution": "Some of these results are doubtful; see the notes after them.", "structure": {"cell": {"a": 5.224, "c": 4.606}, "sites": [["Mn", "1a", 0, 0, 0], ["Ta", "2d", "1/3", "2/3", 0.5], ["O", "6k", 0.3571, 0, 0.2702]], "relaxed_in": "r²SCAN+U (U = 1.7 eV on Mn)", "starting_structure": "a calculated one from the Alexandria database"}, "values": {"magnetic_order": "antiferromagnetic", "kind_of_order_is_decided_in_this_method": true, "net_moment_μB_per_formula_unit": 0.0, "site_moments_μB": {"Mn": [4.34, -4.34]}, "with_spin_orbit": {"sizes_of_spin_moments_μB": {"Mn": 4.34}}, "without_it_on_the_same_k_points": {"sizes_of_spin_moments_μB": {"Mn": 4.34}}, "list_of_orders": [{"order": "the ground state's order (spins opposed in all of the Mn–Mn pairs at 4.61 Å and none at 5.22 Å)", "energy_meV_per_magnetic_atom": -4.2}, {"order": "spins opposed in half of the Mn–Mn pairs at 4.61 Å and 2/3 at 5.22 Å", "energy_meV_per_magnetic_atom": -4.1}, {"order": "spins opposed in none of the Mn–Mn pairs at 4.61 Å and 2/3 at 5.22 Å", "energy_meV_per_magnetic_atom": -3.4}, {"order": "spins opposed in all of the Mn–Mn pairs at 4.61 Å and 2/3 at 5.22 Å", "energy_meV_per_magnetic_atom": -2.1}, {"order": "parallel spins", "energy_meV_per_magnetic_atom": 0}]}, "ground_state": {"method": "r²SCAN+U", "program": "dft", "energy_above_hull_meV_per_atom": 63}, "notes_on_the_results": {"notes": ["By their coarse meshes of k-points, the list's energies can be several meV off.", "The crystal lies 63 meV per atom above another structure of this formula, a measured one (COD 8103683) in space group Pbcn.", "Spins are opposed in all of the Mn–Mn pairs at 4.61 Å and in none at 5.22 Å. The spins form alternating (001) layers, 4.6 Å apart.", "This is the lowest state found from six collinear starts. The list's distances and energies, per Mn, are from rougher runs with fewer k-points, on the structure relaxed from parallel spins. With the full k-points, and relaxed only where that promised a gain, this state lies 4.2 meV per Mn below parallel spins. Relaxing this order promised next to no gain, so its structure is the one to which the parallel start relaxed."]}}